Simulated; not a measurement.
{"formula": "Pt3AuZn8", "space_group": "I4/mmm", "property": "electric field gradients and quadrupole couplings", "method": {"name": "r²SCAN", "program": "dft", "known_error": "These runs use's own PAW data, which differ from the ground state's."}, "notes": ["The gradients are for atoms at rest. Vzz is the tensor's principal value of largest size. A coupling is the size of eQVzz/h, for the isotope's tabulated quadrupole moment Q (Stone, IAEA, INDC(NDS)-0833, 2021). A site's number counts its element's sites in the structure's order.", "Spin–orbit coupling is left out, which can move the gradients at and beside Pt and Au. In our tests it moved some heavy elements' by next to nothing, and Bi's in Bi₂Se₃ by over half."], "caution": "Some of these results are doubtful; see the notes after them.", "structure": {"cell": {"a": 5.915, "c": 11.944}, "sites": [["Pt", "2a", 0, 0, 0], ["Pt", "4d", 0, 0.5, 0.25], ["Au", "2b", 0, 0, 0.5], ["Zn", "16m", 0.244, 0.244, 0.1279]], "relaxed_in": "r²SCAN", "starting_structure": "a calculated one from the Alexandria database"}, "values": {"sites": {"Pt1": {"Vzz_1e21_V_per_m2": null}, "Pt2": {"Vzz_1e21_V_per_m2": -1.79, "asymmetry": 0.0}, "Au": {"Vzz_1e21_V_per_m2": -0.98, "asymmetry": 0.0, "Vzz_axis": "along c", "isotope": "197Au", "quadrupole_coupling_size_MHz": 13.0, "highest_NQR_line_MHz": 6.48}, "Zn": {"Vzz_1e21_V_per_m2": 2.35, "asymmetry": 0.07, "isotope": "67Zn", "quadrupole_coupling_size_MHz": 6.93, "highest_NQR_line_MHz": 2.08}}}, "ground_state": {"method": "r²SCAN", "program": "dft", "energy_above_hull_meV_per_atom": 93, "magnetic_order": "none"}, "notes_on_the_results": {"notes": ["In 10²¹ V/m², Vzz comes out as +0.02 (asymmetry 0.00) at Pt1. That isn't given as a value, since it changes much with the k-points.", "At Au, a coarser mesh of k-points changes the gradient by 10%.", "By Löwdin's projections in the DFT code, Au's d orbitals hold 9.81 electrons, and dxy + dx²−y² − (dxz + dyz)/2 − dz² is 0.00, with z along the axis of Vzz. These counts move charge from anions to cations, so they compare only between sites with like neighbours, and to about 0.03 electron. A positive imbalance makes Vzz more positive, but uneven p orbitals, which aren't counted, often outweigh it.", "The gradient at Pt2 is what is left of large parts that cancel.", "The gradient at Au is less sure than the known error says. Those of linear gold(I) were 11 to 38% too small, and those of square-planar gold(III) up to 1.9 mm/s off, most of all where the measured one is near zero.", "At Pt2 and Zn, a coarser mesh of k-points may change the gradient by up to a quarter, or by 0.04 × 10²¹ V/m² where it is small.", "We haven't compared a gradient at Pt2 with measurement, so the known error doesn't cover it.", "The remaining notes are on the crystal's structure and ground state.", "The crystal's relaxation began in space group Fmmm with 12 atoms in the primitive cell, and ended within 0.03 Å of the higher symmetry of space group I4/mmm."]}, "run_times": {"this_property": ["r²SCAN single point with electric field gradients (12 atoms, 972 k-points): 3.3 min on 4 vCPUs (Intel Xeon).", "r²SCAN single point with electric field gradients on a coarser k-mesh as a check (12 atoms, 432 k-points): 30 s on 4 vCPUs (Intel Xeon).", "r²SCAN single point (12 atoms, 432 k-points): 26 s on 16 vCPUs (Intel Xeon).", "Together these used 22 vCPU-minutes."]}}